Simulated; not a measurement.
{"formula": "Ba3Mg9Zn2", "space_group": "Immm", "property": "electric field gradients and quadrupole couplings", "method": {"name": "r²SCAN", "program": "dft", "known_error": "In our tests on 74 crystals, 83 quadrupole couplings of various elements lay typically 10% from the measured ones, and within 25% four times in five, though small ones can be far off."}, "notes": ["The gradients are for atoms at rest. Vzz is the tensor's principal value of largest size. A coupling is the size of eQVzz/h, for the isotope's tabulated quadrupole moment Q (Stone, IAEA, INDC(NDS)-0833, 2021). A site's number counts its element's sites in the structure's order."], "structure": {"cell": {"a": 4.973, "b": 11.652, "c": 14.481}, "sites": [["Ba", "2a", 0, 0, 0], ["Ba", "4i", 0, 0, 0.3116], ["Mg", "2d", 0.5, 0, 0.5], ["Mg", "8l", 0, 0.2837, 0.106], ["Mg", "8l", 0, 0.3381, 0.3238], ["Zn", "4h", 0, 0.2248, 0.5]], "relaxed_in": "r²SCAN", "starting_structure": "a calculated one from the Alexandria database"}, "values": {"sites": {"Ba1": {"Vzz_1e21_V_per_m2": -7.73, "asymmetry": 0.3, "isotope": "137Ba", "quadrupole_coupling_size_MHz": 44.1, "highest_NQR_line_MHz": 22.4}, "Ba2": {"Vzz_1e21_V_per_m2": -6.14, "asymmetry": 0.72, "isotope": "137Ba", "quadrupole_coupling_size_MHz": 35.0, "highest_NQR_line_MHz": 19.0}, "Mg1": {"Vzz_1e21_V_per_m2": 1.64, "asymmetry": 0.07, "isotope": "25Mg", "quadrupole_coupling_size_MHz": 7.88, "highest_NQR_line_MHz": 2.36}, "Mg2": {"Vzz_1e21_V_per_m2": 0.67, "asymmetry": 0.7, "isotope": "25Mg", "quadrupole_coupling_size_MHz": 3.22, "highest_NQR_line_MHz": 0.896}, "Mg3": {"Vzz_1e21_V_per_m2": -0.77, "asymmetry": 0.0, "isotope": "25Mg", "quadrupole_coupling_size_MHz": 3.7, "highest_NQR_line_MHz": 1.11}, "Zn": {"Vzz_1e21_V_per_m2": 4.27, "asymmetry": 0.1, "Vzz_axis": "along b", "isotope": "67Zn", "quadrupole_coupling_size_MHz": 12.6, "highest_NQR_line_MHz": 3.77}}}, "ground_state": {"method": "r²SCAN", "program": "dft", "energy_above_hull_meV_per_atom": 92, "magnetic_order": "none"}, "notes_on_the_results": {"notes": ["At Ba1, Ba2, Mg1, Mg2 and Mg3, a coarser mesh of k-points may change the gradient by up to a quarter, or by 0.04 × 10²¹ V/m² where it is small."]}, "run_times": {"this_property": ["r²SCAN single point with electric field gradients, 2 runs (14 atoms): 10 s (288 k-points) and 12 s (432 k-points) on 16 vCPUs (AMD EPYC)."]}}